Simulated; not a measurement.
{"formula": "Ge(SeO3)2", "space_group": "P2_1/c", "property": "quasiparticle band gap", "method": {"name": "G₀W₀ from r²SCAN, without phonons or spin–orbit coupling, but for the values that name the coupling", "program": "dft", "known_error": "In our tests on 25 oxides such as SnO₂, CaO and LaAlO₃, G₀W₀ from r²SCAN missed 12 measured band gaps by 0.4 eV on average, either way, and lay 0.3 above 13 edges of absorption."}, "notes": ["For the gap with spin–orbit coupling, each band edge is moved as the coupling moves it in r²SCAN.", "Excitons absorb light below this gap: by some tens of meV in a covalent semiconductor, by up to several tenths of an eV in an oxide, and by 1 to 4 eV where molecular ions or separate groups, such as NO₂⁻ or VO₄³⁻, hold them.", "The DFT code gives the quasiparticle levels, and our own scripts extrapolate them in plane waves and k-points and interpolate them onto a denser mesh of k-points.", "Coordinates of k are in the reciprocal axes of the conventional cell."], "structure": {"cell": {"a": 5.067, "b": 6.879, "c": 8.83, "beta": 124.1}, "sites": [["Ge", "2a", 0, 0, 0], ["Se", "4e", 0.3106, 0.1727, 0.7964], ["O", "4e", 0.1951, 0.0891, 0.242], ["O", "4e", 0.2882, 0.7128, 0.5872], ["O", "4e", 0.2839, 0.1604, 0.9828]], "relaxed_in": "r²SCAN", "starting_structure": "a calculated one from the Materials Project"}, "values": {"band_gap_eV": 6.83, "gap_type": "indirect", "valence_top_at": "near k = (0.04, 0.29, −0.04)", "conduction_bottom_at": "Γ", "least_direct_gap_eV": 6.91, "least_direct_gap_at": "Γ", "numerical_error_eV": 0.06, "quasiparticle_weight_at_valence_top": 0.78, "quasiparticle_weight_at_conduction_bottom": 0.82, "gap_between_the_same_states_in_r²SCAN_eV": 4.74, "gap_between_the_same_states_with_bare_exchange_eV": 14.4, "band_gap_with_spin_orbit_eV": 6.82, "least_direct_gap_with_spin_orbit_eV": 6.91}, "measured": ["Measured: band gap 5.27 eV (powder, optical diffuse reflectance)."], "ground_state": {"method": "r²SCAN", "program": "dft", "energy_above_hull_meV_per_atom": 0, "band_gap_eV": 4.74, "magnetic_order": "none"}, "notes_on_the_results": {"notes": ["At their nearest, the two edges' k-points lie 0.27 Å⁻¹ apart.", "On 32 k-points, with the screening and the empty bands cut off at 100 eV, G₀W₀'s gap is an unconverged 6.74 eV. Extrapolating the mesh, from 12 and 32 points, changes that by −0.01 eV. Extrapolating the basis, by runs with harder PAW files and cutoffs of up to 260 eV on a coarser mesh, and by a remainder that is fitted to higher cutoffs in small cells, changes it by +0.11 eV. An edge lies between the mesh's points, where the correction is interpolated. The numerical error is about ±0.06 eV, mostly from the basis.", "Spin–orbit coupling changes r²SCAN's gap by under 0.02 eV."]}, "run_times": {"this_property": ["G₀W₀@r²SCAN quasiparticle energies with their ground state, 4 runs (18 atoms): from 11 s (2 k-points, 661 bands, 100 eV screening cutoff) to 88 s (2 k-points, 1,309 bands, 165 eV screening cutoff) on 4 vCPUs (AMD EPYC), summing to 2.6 min.", "G₀W₀@r²SCAN quasiparticle energies with their ground state, 2 runs (18 atoms): 30 s (32 k-points, 661 bands, 100 eV screening cutoff) and 38 s (2 k-points, 2,508 bands, 260 eV screening cutoff) on 16 vCPUs (AMD EPYC).", "r²SCAN single point with band energies, 2 runs (18 atoms, 40 k-points): 11 s (bands at 1 k-point) and 18 s (bands at 9 k-points) on 4 vCPUs (AMD EPYC).", "r²SCAN+SOC single point with band energies (18 atoms, 40 k-points, with a search for the band edges over many further k-points): 15 s on 16 vCPUs (AMD EPYC).", "Together these used 35 vCPU-minutes."]}}